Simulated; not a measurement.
{"film": "Rh", "face": "Rh(111)", "precursor": "Rh(C2H4)2(acac)", "co_reactants": ["HCHO"], "abbreviations": {"Hacac": "acetylacetone (enol), C5H8O2", "acac": "acetylacetonate, C5H7O2"}, "about": "A calculated cycle of thermal atomic layer deposition (ALD), in growth on one face of the film itself, so it says nothing of nucleation on another material. Its values are calculated, and use a measurement only where they say so. The precursor and the process may never have been tried, and volatility wasn't calculated. * marks an adsorbed species, (g) a gas and (s) a solid. Formulas show which atoms are joined, and no multiple bonds.", "caveat": "In rev-vdW-DF2's tests of this slab with Cl, CO and an adatom, a finer k-mesh than the energies' moved an energy of adsorption by up to 0.01 eV (0.6%), a wider cell (where the site was the same) by 0.04 eV (2.1%), and more held layers by 0.06 eV (3.0%), where the percentages are of those energies' mean size. The clean slab has no moment in rev-vdW-DF2, but r²SCAN+rVV10 has a magnetic state that is 3 meV an atom lower, which isn't used.", "series": ["Thermal ALD on Rh(111) with HCHO, in which the metal's precursor changes", "Thermal ALD on Rh(111) from Rh(C2H4)2(acac), in which the co-reactant changes", "Thermal ALD from Rh(C2H4)2(acac) and HCHO, in which the film or its face changes"], "conditions": "Rh(C2H4)2(acac) at 10 Pa for 2 s, then HCHO at 100 Pa for 10 s, each followed by 5 s in vacuum.", "method": {"slab": "The slab was cut from the crystal at rev-vdW-DF2's lattice (a = 3.811 Å), and is 6.6 Å thick, with its lowest 50% of atoms held.", "dft": "Plane-wave PAW DFT in our DFT code. Each adsorbed fragment and each step was calculated alone on a slab about 11 to 14 Å wide. Learned potentials proposed poses and paths, and rev-vdW-DF2 gave the structures and the adsorbates' harmonic vibrations. r²SCAN+rVV10, optB88-vdW and RPBE are single points on those. optB88-vdW is close kin to rev-vdW-DF2, so their agreement shows little. RPBE has no dispersion, and can leave a molecule unbound on those structures, which acts as a false barrier to its landing, so its kinetics means little for bulky precursors.", "network": "The steps were listed by rule: the loss of each ligand, the scissions of small fragments, chosen transfers of H and of ligands, and the ways to volatile products. A step outside that list may be faster. A metal complex or silane that any of our cycles doses is taken only in the pose in which it lands, even where a step makes it on the face. Some have a form that is lower by 0.2 to about 2 eV, so such a step can be far too slow. A larger ligand breaks down only by the one or two routes that a rough search with the learned potential PET-MAD found easiest, and takes H in one order. That choice matters: for one Ru precursor, adding other cycles' carbon fragments cut the growth 7 to 600 times, and the precursor's own deposition thousands of times.", "rates": "Harmonic transition-state theory, on the adsorbates' own modes less a saddle's lowest, with those under 50 cm⁻¹ raised to that, and ideal gases with their full entropy. There's no tunnelling, and equivalent paths count once. Diffusion and a molecule's landing in its adsorbed state are assumed to have no barrier. An atom joins or leaves a solid, with no barrier, as a bare adatom. On a flat face a lone one usually lies well above the solid, so the last ligand may leave more easily at a real step or island. A metal atom can also do so with one of the face's O, as at a kink, and in a further run with one halogen. Either can give etching, which may or may not be real. Where DFT's layers of a compound film's own elements, or of Al or Zn, gather into islands, atoms also pass straight between those and the solids, which can speed etching as well as growth, though a step's values are a lone adatom's. Other atoms first have to leave theirs.", "simulation": "Our own mean-field rate equations, with 15 sites a nm² and nothing fitted to measurements, ran from the clean face for up to 100 cycles. Residues can go on building up for thousands, so even a growth that isn't marked as still changing may later fall, or stop. By-products never return, one with a metal, Si or B but no C or H leaves no faster than its vapour pressure in that functional allows (where it isn't also a reactant, and the calculated solids and 100 Pa of O2 can make it up; RPBE's is often many powers of ten above the others', and can give false etching), and the face keeps its structure. In a cycle, residues stay on top and block the face, and a solid that their chemical potentials favour is only noted. The precursor was also run by itself, on the steps that all its cycles on this face share, and once more with its metal's carbides, nitrides, oxides and phosphides free to grow and one atomic layer of the film within reach. Any carbon of its own can also become graphite, with no barrier, in a third such run, and in no other. In those three its own O, and its N except on a nitride, are crowded as its other fragments are. No other solid has a surface of its own, so the model can miss the growth of an oxide that ends a real window. The cycles ended sooner only where they repeated exactly, or were very slow to integrate. Any others are marked as still changing if their deposit varied by over 5% plus 0.005 atoms a nm² in the last 30, unless they swing. A swing's mean can depend on the time steps. Bare foreign adatoms that are under 1e-20 a site name no solid, unless the face also holds islands of them, or bare carbon chains.", "crowding": "A fragment's binding weakens as in DFT's layers of it, or of one with the same two or more atoms other than H, and steeply beyond the densest, which a small cell can make too sharp for a large ligand. Any other, and NH3, is raised by the layer's spreading pressure times its van der Waals footprint, and if it's volatile by at most its binding. Any attraction in DFT's layers is left out, unless single atoms gather into islands. A gas with a calculated vapour pressure counts as volatile above 1e-4 Pa, a sharp switch that can itself start or stop the growth. Only this cycle's own layers lend their curves, so another cycle on this face may crowd the same fragment differently. A molecule that may lie on top of the layer takes almost no room, so one that evaporates slowly can pile up past a layer. A metal complex's saddle is raised as its reactants are, and any other by the mean of its two sides. There are no hydrogen bonds between unlike species, so NH3 and H2O are hindered too much. In 5678 of our rev-vdW-DF2 calculations of a fragment or a saddle in a layer of another, made after this rule was chosen, the mean rise was 0.52 eV, and 0.80 eV by this rule, whose mean error was 0.50 eV (77% of the rises' mean size). 40% of those layers were of O, CO, Cl or F, and 75% on pure metals. A full layer can jam, since a step's products need their whole size in it, which can give a false lack of growth. Growth can be very sensitive to those sizes: making one residue 7% smaller cut one cycle's a hundredfold, and giving fragments that differ only in H their own sizes, in place of one, moved some onsets by over 200 K, in several functionals alike. The model also assumes that H crowds only H, that bare metal atoms crowd only each other, that a co-reactant's own O, N, halogen, Si, B, Al or Zn species crowd only each other (but for O beside a halide or oxide precursor), and that all the rest crowd each other. In DFT's layers those groups do crowd each other. The assumption stands in for a real layer's defects and for reactions on top of it, so the groups' amounts can add up to more than a real face holds. One further run has a single group. Where a layer was calculated in two cells, and its lone fragment binds more strongly in the wider one than in the narrower, that gain is left out, as is any smaller repulsion."}, "checks_against_measurements": ["This model missed our pass mark against published processes (70% of each outcome right, and temperatures within 50 K, better than guessing their median and 75% in order). So did an earlier version, whose cases guided its changes. It ran at its own doses, on flat faces, and is fitted to no case, but wasn't built blind to any. Growth counted, self-limited or not, at any temperature that the paper tried, unless one foreign solid stayed favoured. The figures are rev-vdW-DF2's. Its new cases are too few for a pass. Of 6 processes that grew the metal, it grew it in 3, but all of those are just old cases with one more dose. In 6 that grew an oxide or a nitride, it grew no metal, but nothing else either. For 7 precursors, its temperatures of decomposition were a mean 219 K from the published ones (42% of the absolute temperature; +162 K with its sign), or 120 K (23%; +40 K) if their carbon can become graphite, against 85 K for guessing their median. Many of the published ones are only upper bounds, and one is disputed. On the old cases, which are no test of the changes, it grew the metal in 19 of the 24 that did (RPBE in 4, and rev-vdW-DF2 in 2 if every adsorbate crowds every other), and wrongly in 3 of the 11 that didn't. It was off by 78 K (16%; +58 K) in 18 lowest reported temperatures of growth, against 47 K for guessing, and by 267 K (50%; +255 K) in 8 of decomposition, or 126 K (24%; +37 K) with graphite, against 86 K. Temperatures outside 50 to 650 °C count as those ends, and without graphite 9 of the 15 precursors didn't decompose below 650 °C. Most of the processes that grew the metal burn the ligands of Ru, Rh or Ir, and none confirms the model's growth from a chloride, or of a silicide or an aluminide.", "Against the tabulated enthalpies of 26 whole reactions of 12 precursors (halides, carbonyls and RuO₄), for each molecule of precursor, the mean absolute error was 1.57 eV (47% of the mean size) in rev-vdW-DF2, 1.59 (47%) in r²SCAN+rVV10, 1.94 (57%) in optB88-vdW and 1.76 (52%) in RPBE. Every one was too far uphill in every method, so the methods' spread doesn't show this error. VASP repeated three of them in all but RPBE, and was a further 0.05 to 0.36 eV uphill (2% to 13% of the error). In rev-vdW-DF2, 93 differences between them of over 0.3 eV (5.1 on average) were 15% off, and 95% had the right sign. So rev-vdW-DF2 missed our pass mark (0.5 eV and 15%). For 3 that burn two precursors' ligands, the mean absolute error was 5.53 eV (8.9% of the mean size) in rev-vdW-DF2, 4.46 (7.1%) in r²SCAN+rVV10, 5.67 (9.1%) in optB88-vdW and 4.88 (7.8%) in RPBE. So rev-vdW-DF2 missed our pass mark (the same).", "Against 15 barriers of small molecules on Ru, Rh, Ir and NiAl, derived from measurements (three are those of functionals that match molecular beams, one of them RPBE), the mean absolute error was 0.41 eV (46% of the mean size) in rev-vdW-DF2, 0.50 (55%) in r²SCAN+rVV10, 0.35 (39%) in optB88-vdW and 0.16 (18%) in RPBE. On average rev-vdW-DF2 put the 7 from the gas 0.56 eV (77%) too low, the 5 splittings on the surface 0.29 eV (31%) too low and the 3 recombinations 0.28 eV (22%) too high. In rev-vdW-DF2, 29 differences between them of over 0.2 eV (0.87 on average) were 58% off, and 86% had the right sign. So rev-vdW-DF2 missed our pass mark (0.2 eV and 25%, with differences under 50% off and 85% right in sign). RPBE met it. Trends between faces are barely tested. No measured case had a halogen, a precursor or a large ligand, or was on Mo or a silicide.", "Against 9 binding energies of H, O and small molecules on Ru, Rh and Ir, derived from measurements, the mean absolute error was 0.33 eV (29% of the mean size) in rev-vdW-DF2, 0.49 (43%) in r²SCAN+rVV10, 0.33 (29%) in optB88-vdW and 0.29 (25%) in RPBE. In rev-vdW-DF2, all of them were too strong. RPBE's error is mostly that of NH₃ and two alkanes, which it binds too weakly or not at all. In rev-vdW-DF2, 7 differences between them of over 0.2 eV (0.61 on average) were 25% off, and 100% had the right sign. So rev-vdW-DF2 missed our pass mark (0.2 eV and 25%, with differences under 50% off and 85% right in sign). Trends between faces are barely tested. No measured case had a halogen, a precursor or a large ligand, or was on Mo or a compound."], "this_network": {"fragments": 54, "steps": {"with a saddle": 80, "with an estimated top": 1}, "layers": 12}, "how_steps_are_given": "Each functional's list is the reaction energy and the barrier (electronic, in eV), and log10 of the rate constant per second at 200, 300 and 400 °C. All are for the bare face, and count from reactants that lie apart, so crowding changes them. A rate is the constant times each reactant's coverage, and a landing's is for one site at its dose's pressure. The bonds and the prefactor are rev-vdW-DF2's, and the prefactor goes with the electronic barrier at 300 °C. The lists of fastest steps rank only scissions, chosen transfers and desorption, and not additions or most other reverse steps, which may be faster.", "cycle": {"simulation": "rev-vdW-DF2's at 350 °C", "outcome": "self-limited growth, with solid C favoured", "its last cycle's balance for each Rh atom, to two figures, without traces but with side reactions, which an endless supply of gas can make huge": "Rh(C2H4)2(acac)(g) + 360000 HCHO(g) → Rh(s) + 0.26 CH2CO(g) + 2.3 C2H4(g) + 0.91 C2H2(g) + 360000 CO(g) + 360000 H2(g) + 0.42 CH4(g)", "route": "One closed route along that cycle's net flows, for one unit of Rh. Others run beside it, so its net reaction needn't be the balance.", "net": {"reaction": "Rh(C2H4)2(acac)(g) + 9/4 HCHO(g) → Rh(s) + 7/2 C2H4(g) + 17/4 CO(g) + 11/4 H2(g)", "electronic energy, and free energy at 200, 300 and 400 °C with each gas at 1 bar, in eV": {"rev-vdW-DF2": [4.59, -1.29, -2.34, -3.38], "r²SCAN+rVV10": [5.19, -0.69, -1.74, -2.78], "optB88-vdW": [4.36, -1.52, -2.57, -3.61], "RPBE": [3.44, -2.44, -3.49, -4.53]}, "agreement": "The functionals agree on the sign at 300 °C, where they differ by up to 1.75 eV, or 69% of its mean size.", "by_other_methods": {"about": "Enthalpy at 298 K, partly from measurement. The gases and the solid's free atoms are in each method, in Gaussians, with rev-vdW-DF2's vibrations. The atoms condense by their elements' measured enthalpies of sublimation (CRC Handbook, 2000), and a compound forms from its elements in rev-vdW-DF2. It has no spin–orbit coupling, whose lowering of a heavy atom would put deposition further downhill. No rate or simulation uses it. Against the tabulated enthalpies of 12 reductions of gaseous halides and oxides by H₂, the mean absolute error was 0.46 eV (20% of the mean size) in ωB97M-V, 0.55 (23%) in ωB97M(2) and 0.35 (15%) in CCSD(T). So ωB97M-V missed our pass mark (0.5 eV and 15%). On the 26 reactions by which the slabs' methods were checked, the mean absolute error was 0.72 eV (21% of the mean size) in ωB97M-V, 0.85 (25%) in ωB97M(2) and 0.32 (9.4%) in CCSD(T). On the 3 that burn ligands, the mean absolute error was 1.68 eV (2.7% of the mean size) in ωB97M-V, 1.68 (2.7%) in ωB97M(2) and 0.32 (2.1%) in CCSD(T) (on the 1 that gave a value). No scored case had Rh or Ir.", "enthalpy_at_25_°C_eV": {"CCSD(T)": 2.11, "ωB97M-V": 2.06, "ωB97M(2)": 2.48}}}, "doses": [{"dose": "Rh(C2H4)2(acac)", "sum": "Rh(C2H4)2(acac)(g) → Rh(s) + 2 C2H4(g) + 2 CO(g) + 11/4 H2(g) + 3/2 CHC*", "steps": [{"step": "Rh(C2H4)2(acac)(g) → Rh(C2H4)2(acac)*", "rev-vdW-DF2": [-2.46, 0.0, 3.7, 3.7, 3.6], "r²SCAN+rVV10": [-3.12, 0.0, 3.7, 3.7, 3.6], "optB88-vdW": [-2.48, 0.0, 3.7, 3.7, 3.6], "RPBE": [0.47, 0.47, -8.3, -7.4, -6.8]}, {"step": "Rh(C2H4)2(acac)* → Rh(CH3C(O)CHC(CH2)O)(C2H4)2* + H*", "rev-vdW-DF2": [-0.34, 0.45, 9.5, 10.1, 10.5], "r²SCAN+rVV10": [-0.42, 0.39, 10.1, 10.6, 10.9], "optB88-vdW": [-0.22, 0.54, 8.4, 9.2, 9.8], "RPBE": [-0.2, 0.55, 8.3, 9.1, 9.7], "bonds_at_the_saddle": "C–H 1.40 Å", "log10_prefactor": 14.0}, {"step": "Rh(CH3C(O)CHC(CH2)O)(C2H4)2* → Rh(C2H4)2* + CH3C(O)CHC(CH2)O*", "rev-vdW-DF2": [0.05, 0.43, 9.0, 9.8, 10.4], "r²SCAN+rVV10": [0.03, 0.37, 9.6, 10.3, 10.8], "optB88-vdW": [0.04, 0.36, 9.7, 10.4, 10.9], "RPBE": [-0.23, 0.31, 10.2, 10.8, 11.2], "bonds_at_the_saddle": "Rh–O 2.47 Å", "log10_prefactor": 13.6}, {"step": "CH3C(O)CHC(CH2)O* → CH2C(O)CHC(CH2)O* + H*", "rev-vdW-DF2": [-0.4, 0.26, 10.7, 10.9, 11.1], "r²SCAN+rVV10": [-0.52, 0.2, 11.3, 11.4, 11.6], "optB88-vdW": [-0.29, 0.39, 9.3, 9.8, 10.2], "RPBE": [-0.12, 0.52, 7.9, 8.7, 9.2], "bonds_at_the_saddle": "C–H 1.44 Å", "log10_prefactor": 13.2}, {"step": "CH2C(O)CHC(CH2)O* → CH2C(O)CHC(CH)O* + H*", "rev-vdW-DF2": [0.54, 1.13, 3.2, 5.1, 6.4], "r²SCAN+rVV10": [0.63, 1.24, 2.0, 4.1, 5.5], "optB88-vdW": [0.62, 1.2, 2.4, 4.4, 5.8], "RPBE": [0.38, 0.99, 4.7, 6.3, 7.4], "bonds_at_the_saddle": "C–H 1.58 Å", "log10_prefactor": 15.0}, {"step": "CH2C(O)CHC(CH)O* → CH2C(O)CHCO* + CH*", "rev-vdW-DF2": [-0.68, 0.52, 7.8, 8.7, 9.4], "r²SCAN+rVV10": [-0.86, 0.52, 7.8, 8.7, 9.4], "optB88-vdW": [-0.59, 0.6, 7.0, 8.1, 8.8], "RPBE": [-0.45, 0.65, 6.4, 7.6, 8.4], "bonds_at_the_saddle": "C–C 1.82 Å", "log10_prefactor": 13.3}, {"step": "Rh(C2H4)2* → Rh(C2H4)* + C2H4*", "rev-vdW-DF2": [-0.11, 0.09, 11.3, 11.4, 11.5], "r²SCAN+rVV10": [-0.08, 0.11, 11.2, 11.4, 11.5], "optB88-vdW": [-0.11, 0.11, 11.2, 11.3, 11.4], "RPBE": [-0.23, 0.16, 10.7, 10.9, 11.1], "bonds_at_the_saddle": "Rh–C 2.60 Å", "log10_prefactor": 12.3}, {"step": "CH2C(O)CHCO* → CH2C(CH)O* + CO*", "rev-vdW-DF2": [-0.26, 0.82, 5.4, 6.9, 7.9], "r²SCAN+rVV10": [-0.28, 0.91, 4.4, 6.1, 7.3], "optB88-vdW": [-0.23, 0.81, 5.5, 7.0, 8.0], "RPBE": [-0.44, 0.6, 7.7, 8.8, 9.6], "bonds_at_the_saddle": "C–C 1.83 Å", "log10_prefactor": 14.1}, {"step": "CH2C(CH)O* → CH2C(C)O* + H*", "rev-vdW-DF2": [-0.1, 0.45, 10.3, 10.9, 11.4], "r²SCAN+rVV10": [-0.17, 0.56, 9.1, 10.0, 10.6], "optB88-vdW": [-0.02, 0.47, 10.1, 10.8, 11.3], "RPBE": [-0.04, 0.23, 12.6, 12.9, 13.1], "bonds_at_the_saddle": "C–H 1.55 Å", "log10_prefactor": 14.9}, {"step": "CH2C(C)O* → CH2CO* + C*", "rev-vdW-DF2": [-0.29, 0.55, 8.4, 9.3, 10.0], "r²SCAN+rVV10": [-0.39, 0.65, 7.3, 8.5, 9.3], "optB88-vdW": [-0.27, 0.54, 8.5, 9.4, 10.1], "RPBE": [-0.27, 0.39, 10.1, 10.8, 11.2], "bonds_at_the_saddle": "C–C 1.99 Å", "log10_prefactor": 14.2}, {"step": "Rh(C2H4)* → Rh* + C2H4*", "rev-vdW-DF2": [0.35, 0.52, 6.8, 7.7, 8.4], "r²SCAN+rVV10": [0.32, 0.46, 7.4, 8.2, 8.8], "optB88-vdW": [0.35, 0.52, 6.7, 7.7, 8.3], "RPBE": [0.61, 0.83, 3.4, 4.9, 6.0], "bonds_at_the_saddle": "Rh–C 2.78 Å", "log10_prefactor": 12.3}, {"step": "CH2CO* → CHCO* + H*", "rev-vdW-DF2": [-0.17, 0.5, 9.6, 10.3, 10.8], "r²SCAN+rVV10": [-0.14, 0.56, 8.9, 9.7, 10.3], "optB88-vdW": [-0.12, 0.55, 9.0, 9.8, 10.4], "RPBE": [-0.26, 0.4, 10.6, 11.2, 11.6], "bonds_at_the_saddle": "C–H 1.54 Å", "log10_prefactor": 14.7}, {"step": "CHCO* → CO* + CH*", "rev-vdW-DF2": [-1.19, 0.24, 11.0, 11.4, 11.7], "r²SCAN+rVV10": [-1.33, 0.2, 11.4, 11.8, 12.0], "optB88-vdW": [-1.13, 0.32, 10.1, 10.7, 11.0], "RPBE": [-1.11, 0.31, 10.2, 10.8, 11.1], "bonds_at_the_saddle": "C–C 1.59 Å", "log10_prefactor": 13.5}, {"step": "C2H4* → C2H4(g)", "times": "2", "rev-vdW-DF2": [1.26, 1.26, 3.3, 5.4, 6.9], "r²SCAN+rVV10": [1.49, 1.49, 0.7, 3.3, 5.1], "optB88-vdW": [1.23, 1.23, 3.6, 5.7, 7.2], "RPBE": [0.51, 0.51, 11.2, 12.0, 12.5], "log10_prefactor": 16.5}, {"step": "CO* → CO(g)", "times": "2", "rev-vdW-DF2": [2.1, 2.1, -5.7, -1.9, 0.7], "r²SCAN+rVV10": [2.3, 2.3, -7.8, -3.7, -0.8], "optB88-vdW": [2.0, 2.0, -4.6, -1.0, 1.5], "RPBE": [1.58, 1.58, -0.2, 2.7, 4.6], "log10_prefactor": 16.6}, {"step": "2 CH* → C2H2*", "times": "1/2", "rev-vdW-DF2": [0.46, 1.14, 0.6, 2.8, 4.3], "r²SCAN+rVV10": [0.57, 1.21, -0.1, 2.1, 3.7], "optB88-vdW": [0.4, 1.13, 0.7, 2.9, 4.4], "RPBE": [0.4, 1.13, 0.8, 2.9, 4.4], "bonds_at_the_saddle": "C–C 2.31 Å", "log10_prefactor": 12.8}, {"step": "C2H2* → CHC* + H*", "times": "1/2", "rev-vdW-DF2": [0.27, 0.97, 4.6, 6.2, 7.3], "r²SCAN+rVV10": [0.17, 0.93, 5.1, 6.6, 7.7], "optB88-vdW": [0.4, 1.09, 3.3, 5.1, 6.4], "RPBE": [0.39, 1.09, 3.3, 5.1, 6.4], "bonds_at_the_saddle": "C–H 1.61 Å", "log10_prefactor": 14.7}, {"step": "CH* + C* → CHC*", "rev-vdW-DF2": [0.45, 1.33, -1.1, 1.3, 3.1], "r²SCAN+rVV10": [0.57, 1.42, -2.1, 0.5, 2.4], "optB88-vdW": [0.45, 1.31, -1.0, 1.5, 3.2], "RPBE": [0.42, 1.3, -0.8, 1.6, 3.3], "bonds_at_the_saddle": "C–C 2.29 Å", "log10_prefactor": 13.0}, {"step": "2 H* → H2*, with no saddle by assumption", "times": "11/4", "note": "Many starts of H2* fell apart as they relaxed on the learned potential PET-MAD, so the simulation lets it split and rejoin with no saddle, beside any path that has one. DFT didn't test that.", "reaction_energy_eV": {"rev-vdW-DF2": 0.57, "r²SCAN+rVV10": 0.62, "optB88-vdW": 0.53, "RPBE": 0.53}}, {"step": "H2* → H2(g)", "times": "11/4", "rev-vdW-DF2": [0.47, 0.47, 9.4, 10.2, 10.7], "r²SCAN+rVV10": [0.65, 0.65, 7.4, 8.6, 9.3], "optB88-vdW": [0.39, 0.39, 10.3, 10.9, 11.3], "RPBE": [0.22, 0.22, 12.0, 12.3, 12.6], "log10_prefactor": 14.3}, {"step": "Rh* → Rh(s)", "reaction_energy_eV": {"rev-vdW-DF2": -1.55, "r²SCAN+rVV10": -1.62, "optB88-vdW": -1.47, "RPBE": -1.36}}]}, {"dose": "HCHO", "sum": "9/4 HCHO(g) + 3/2 CHC* → 3/2 C2H4(g) + 9/4 CO(g)", "steps": [{"step": "HCHO(g) → HCHO*", "times": "9/4", "rev-vdW-DF2": [-1.13, 0.0, 5.2, 5.1, 5.1], "r²SCAN+rVV10": [-1.4, 0.0, 5.2, 5.1, 5.1], "optB88-vdW": [-1.11, 0.0, 5.2, 5.1, 5.1], "RPBE": [-0.34, 0.0, 3.7, 3.3, 3.1]}, {"step": "HCHO* → HCO* + H*", "times": "9/4", "rev-vdW-DF2": [-0.52, 0.13, 13.0, 13.0, 13.1], "r²SCAN+rVV10": [-0.57, 0.11, 13.0, 13.1, 13.1], "optB88-vdW": [-0.43, 0.22, 12.1, 12.3, 12.5], "RPBE": [-0.49, 0.14, 13.0, 13.0, 13.1], "bonds_at_the_saddle": "C–H 1.40 Å", "log10_prefactor": 14.2}, {"step": "HCO* → CO* + H*", "times": "9/4", "rev-vdW-DF2": [-1.08, 0.34, 10.3, 10.8, 11.2], "r²SCAN+rVV10": [-1.15, 0.31, 10.7, 11.2, 11.5], "optB88-vdW": [-1.01, 0.39, 9.8, 10.4, 10.9], "RPBE": [-1.15, 0.35, 10.2, 10.8, 11.2], "bonds_at_the_saddle": "C–H 1.19 Å", "log10_prefactor": 13.9}, {"step": "CHC* + H* → C2H2*", "times": "3/2", "rev-vdW-DF2": [-0.27, 0.7, 6.0, 7.3, 8.3], "r²SCAN+rVV10": [-0.17, 0.75, 5.4, 6.8, 7.8], "optB88-vdW": [-0.4, 0.7, 6.0, 7.3, 8.3], "RPBE": [-0.39, 0.7, 6.0, 7.3, 8.2], "bonds_at_the_saddle": "C–H 1.61 Å", "log10_prefactor": 13.5}, {"step": "C2H2* + H* → CH2CH*", "times": "3/2", "rev-vdW-DF2": [0.42, 0.63, 6.1, 7.3, 8.2], "r²SCAN+rVV10": [0.46, 0.67, 5.7, 7.0, 7.9], "optB88-vdW": [0.37, 0.64, 6.0, 7.3, 8.1], "RPBE": [0.35, 0.62, 6.2, 7.4, 8.3], "bonds_at_the_saddle": "C–H 1.50 Å", "log10_prefactor": 12.9}, {"step": "CH2CH* + H* → C2H4*", "times": "3/2", "rev-vdW-DF2": [0.07, 0.52, 7.1, 8.2, 8.9], "r²SCAN+rVV10": [0.17, 0.62, 6.1, 7.3, 8.2], "optB88-vdW": [-0.08, 0.48, 7.6, 8.6, 9.3], "RPBE": [-0.13, 0.49, 7.5, 8.5, 9.2], "bonds_at_the_saddle": "C–H 1.61 Å", "log10_prefactor": 12.8}, {"step": "C2H4* → C2H4(g)", "times": "3/2", "values": "as above"}, {"step": "CO* → CO(g)", "times": "9/4", "values": "as above"}]}]}, "competing_reactions": {"fastest_steps_of_each_reactant_and_ligand": {"Rh(C2H4)2(acac)*": [{"step": "Rh(C2H4)2(acac)* → Rh(CH3C(O)CHC(CH2)O)(C2H4)2* + H*", "values": "as above"}, {"step": "Rh(C2H4)2(acac)* → Rh(C2H4)(acac)* + C2H4*", "note": "Its top is the highest of several saddles.", "rev-vdW-DF2": [-0.13, 0.38, 9.3, 10.0, 10.4], "r²SCAN+rVV10": [-0.14, 0.44, 8.7, 9.4, 10.0], "optB88-vdW": [-0.09, 0.43, 8.8, 9.6, 10.1], "RPBE": [-0.2, 0.51, 8.0, 8.9, 9.5], "bonds_at_the_saddle": "Rh–C 2.12 Å", "log10_prefactor": 13.3}, {"step": "Rh(C2H4)2(acac)* → Rh(C2H4)2* + acac*", "rev-vdW-DF2": [0.0, 0.45, 9.1, 9.9, 10.5], "r²SCAN+rVV10": [0.02, 0.56, 7.9, 8.9, 9.7], "optB88-vdW": [0.07, 0.45, 9.0, 9.9, 10.5], "RPBE": [-0.17, 0.38, 9.8, 10.5, 11.0], "bonds_at_the_saddle": "Rh–O 2.90 Å", "log10_prefactor": 13.9}, {"step": "Rh(C2H4)2(acac)* → Rh(C2H4)2(acac)(g)", "rev-vdW-DF2": [2.46, 2.46, -6.2, -1.6, 1.6], "r²SCAN+rVV10": [3.12, 3.12, -13.2, -7.4, -3.3], "optB88-vdW": [2.48, 2.48, -6.4, -1.8, 1.4], "RPBE": [-0.47, 0.0, 13.0, 13.1, 13.1], "log10_prefactor": 20.0}], "HCHO*": [{"step": "HCHO* → HCO* + H*", "values": "as above"}, {"step": "HCHO* → HCHO(g)", "rev-vdW-DF2": [1.13, 1.13, 6.0, 7.9, 9.3], "r²SCAN+rVV10": [1.4, 1.4, 3.2, 5.6, 7.3], "optB88-vdW": [1.11, 1.11, 6.2, 8.1, 9.4], "RPBE": [0.34, 0.34, 13.0, 13.1, 13.1], "log10_prefactor": 17.9}, {"step": "HCHO* → CH2* + O*", "rev-vdW-DF2": [-0.33, 1.1, 2.1, 4.1, 5.5], "r²SCAN+rVV10": [-0.43, 1.14, 1.7, 3.7, 5.2], "optB88-vdW": [-0.24, 1.08, 2.3, 4.2, 5.6], "RPBE": [-0.23, 1.13, 1.8, 3.9, 5.3], "bonds_at_the_saddle": "C–O 2.04 Å", "log10_prefactor": 13.8}], "C2H4*": [{"step": "C2H4* → CH2CH* + H*", "rev-vdW-DF2": [-0.07, 0.45, 9.0, 9.5, 9.9], "r²SCAN+rVV10": [-0.17, 0.44, 9.0, 9.6, 10.0], "optB88-vdW": [0.08, 0.56, 7.8, 8.6, 9.1], "RPBE": [0.13, 0.62, 7.2, 8.1, 8.7], "bonds_at_the_saddle": "C–H 1.61 Å", "log10_prefactor": 13.5}, {"step": "C2H4* → C2H4(g)", "values": "as above"}, {"step": "C2H4* → 2 CH2*", "rev-vdW-DF2": [0.23, 1.23, 0.4, 2.6, 4.1], "r²SCAN+rVV10": [0.11, 1.25, 0.2, 2.4, 3.9], "optB88-vdW": [0.42, 1.32, -0.6, 1.7, 3.4], "RPBE": [0.47, 1.39, -1.3, 1.1, 2.8], "bonds_at_the_saddle": "C–C 1.97 Å", "log10_prefactor": 13.4}], "acac*": [{"step": "acac* → CH3C(O)CHC(CH2)O* + H*", "rev-vdW-DF2": [-0.29, 0.39, 10.5, 11.1, 11.4], "r²SCAN+rVV10": [-0.41, 0.32, 11.2, 11.6, 11.9], "optB88-vdW": [-0.25, 0.46, 9.8, 10.4, 10.9], "RPBE": [-0.26, 0.43, 10.1, 10.7, 11.2], "bonds_at_the_saddle": "C–H 1.42 Å", "log10_prefactor": 14.5}]}, "the_precursor_alone": {"about": "One dose and purge of the precursor on the clean face at 400 °C, in rev-vdW-DF2's simulation.", "gases_given_off_less_taken_up_per_nm2": {"H2(g)": 11, "CO(g)": 4.7, "C2H4(g)": 3.1, "Rh(C2H4)2(acac)(g)": -2.4, "C2H2(g)": 0.052, "CH2CO(g)": 0.022}, "left_on_each_nm2": {"C2*": 4.1, "C*": 1.8, "CHC*": 0.056}, "one_of_its_routes": "Rh(C2H4)2(acac)(g) → Rh(s) + 2 C2H4(g) + 2 CO(g) + 7/2 H2(g) + 3/2 C2*", "steps": [{"step": "Rh(C2H4)2(acac)(g) → Rh(C2H4)2(acac)*", "values": "as above"}, {"step": "Rh(C2H4)2(acac)* → Rh(C2H4)2* + acac*", "values": "as above"}, {"step": "acac* → CH3C(O)CHC(CH2)O* + H*", "values": "as above"}, {"step": "CH3C(O)CHC(CH2)O* → CH2C(O)CHC(CH2)O* + H*", "values": "as above"}, {"step": "CH2C(O)CHC(CH2)O* → CH2C(O)CHC(CH)O* + H*", "values": "as above"}, {"step": "CH2C(O)CHC(CH)O* → CH2C(O)CHCO* + CH*", "values": "as above"}, {"step": "Rh(C2H4)2* → Rh(C2H4)* + C2H4*", "values": "as above"}, {"step": "CH2C(O)CHCO* → CH2C(CH)O* + CO*", "values": "as above"}, {"step": "CH2C(CH)O* → CH2C(C)O* + H*", "values": "as above"}, {"step": "CH2C(C)O* → CH2CO* + C*", "values": "as above"}, {"step": "Rh(C2H4)* → Rh* + C2H4*", "values": "as above"}, {"step": "CH2CO* → CHCO* + H*", "values": "as above"}, {"step": "CHCO* → CO* + CH*", "values": "as above"}, {"step": "C2H4* → C2H4(g)", "times": "2", "values": "as above"}, {"step": "CO* → CO(g)", "times": "2", "values": "as above"}, {"step": "CH* → C* + H*", "times": "1/2", "rev-vdW-DF2": [0.28, 1.03, 3.5, 5.2, 6.4], "r²SCAN+rVV10": [0.17, 0.98, 3.9, 5.6, 6.8], "optB88-vdW": [0.35, 1.09, 2.8, 4.6, 5.9], "RPBE": [0.37, 1.1, 2.7, 4.5, 5.9], "bonds_at_the_saddle": "C–H 1.61 Å", "log10_prefactor": 14.2}, {"step": "CH* + C* → CHC*", "times": "3/2", "values": "as above"}, {"step": "CHC* → C2* + H*", "times": "3/2", "rev-vdW-DF2": [0.56, 1.32, 0.6, 2.9, 4.5], "r²SCAN+rVV10": [0.49, 1.31, 0.7, 2.9, 4.5], "optB88-vdW": [0.6, 1.36, 0.2, 2.6, 4.2], "RPBE": [0.59, 1.35, 0.3, 2.6, 4.2], "bonds_at_the_saddle": "C–H 1.63 Å", "log10_prefactor": 14.5}, {"step": "2 H* → H2*, with no saddle by assumption", "times": "7/2", "values": "as above"}, {"step": "H2* → H2(g)", "times": "7/2", "values": "as above"}, {"step": "Rh* → Rh(s)", "values": "as above"}]}, "by_thermodynamics": {"about": "Each reactant's most favourable overall reaction by itself or with the film, whatever its rate, among the calculated solids and this network's gases, by rev-vdW-DF2's free energy at 300 °C.", "Rh(C2H4)2(acac)": {"reaction": "Rh(C2H4)2(acac)(g) → Rh(s) + 17/4 C(s) + CO2(g) + 15/4 CH4(g)", "electronic energy, and free energy at 200, 300 and 400 °C with each gas at 1 bar, in eV": {"rev-vdW-DF2": [-3.92, -6.36, -6.82, -7.26], "r²SCAN+rVV10": [-3.89, -6.33, -6.79, -7.23], "optB88-vdW": [-3.87, -6.32, -6.78, -7.22], "RPBE": [-3.81, -6.25, -6.71, -7.15]}, "agreement": "The functionals agree on the sign at 300 °C, where they differ by up to 0.11 eV, or 2% of its mean size."}, "HCHO": {"reaction": "HCHO(g) → 1/2 CO2(g) + 1/2 CH4(g)", "electronic energy, and free energy at 200, 300 and 400 °C with each gas at 1 bar, in eV": {"rev-vdW-DF2": [-1.35, -1.21, -1.19, -1.17], "r²SCAN+rVV10": [-1.45, -1.31, -1.29, -1.28], "optB88-vdW": [-1.33, -1.19, -1.17, -1.15], "RPBE": [-1.36, -1.22, -1.21, -1.19]}, "agreement": "The functionals agree on the sign at 300 °C, where they differ by up to 0.12 eV, or 10% of its mean size."}}, "decomposition_in_the_gas": {"method": "Single points in Gaussian bases in our DFT code, on PBE0-D3(BJ) structures, for the single steps that a search with the learned potential OrbMol-v2 found likeliest. Saddles have transition-state theory's rates, and bonds that break without one a ceiling, from rejoining at every collision. The rates are for 10 Pa of the vapour in 100 Pa of N2, and are forward ones alone, so less is lost where the products rejoin. Surfaces, chains and routes of several steps aren't counted, and can be far faster. Against 5 measured rates of silanes' and aluminium alkyls' eliminations at high pressure, the rates were off by a mean factor of 18.1 in ωB97M-V, 19.8 in PBE0-D3(BJ) and 86.0 in r²SCAN-D4. As free-energy barriers, in ωB97M-V, 8 differences between them of over 0.2 eV (0.68 on average) were 29% off, and 100% had the right sign. So ωB97M-V missed our pass mark (tenfold, with differences under 50% off and 85% right in sign). No transition metal's rate was checked, nor the slowing at low pressure. These rates aren't in the simulation.", "Rh(C2H4)2(acac)": {"fastest_at_400_°C": "Rh(C2H4)2(acac) → Rh(C2H4)(acac) + C2H4", "log10 of a ceiling on the calculated channels' forward rate per second at 200, 300 and 400 °C": {"ωB97M-V": [1.4, 4.4, 6.1], "PBE0-D3(BJ)": [0.0, 3.3, 5.5], "r²SCAN-D4": [-1.6, 2.0, 4.5], "ωB97M(2)": [-1.4, 2.2, 4.6], "CCSD(T)": [-1.0, 2.5, 4.9]}}, "HCHO": {"fastest_at_400_°C": "HCHO → CO + H2", "log10 of the calculated channels' forward rate per second at 200, 300 and 400 °C": {"ωB97M-V": [-27.2, -20.6, -16.0], "PBE0-D3(BJ)": [-26.6, -20.1, -15.5], "r²SCAN-D4": [-25.1, -18.9, -14.5], "ωB97M(2)": [-28.1, -21.3, -16.5], "CCSD(T)": [-27.1, -20.5, -15.9]}}}}, "simulated_growth": {"about": "Simulated every 25 °C. Growth is the metal's atoms a nm² in the last cycle, and counts from 0.15. It's unlimited, as in chemical vapour deposition, if it's over 30 or if a dose of the precursor by itself still deposits over a quarter as much after 200 to 1,900 s of it, on the shared steps, which lack any traps or routes that this cycle's add. That deposit may then still be changing, by tenfold or more. What one reactant deposits otherwise is named at about that share, and etching is a net loss of the metal. Such rates assume an endless supply of gas. Self-limited growth needn't be saturated, since the cycle may clear the residues that stop a reactant by itself. A window is where growth is self-limited, the metal's share of the deposit is within 9 at.% of the film's, the precursor doesn't go on depositing with its residues, and no foreign solid is named. One is named only if it's favoured at the end of every dose (in unlimited growth, of the precursor's), among the elements and the incomplete set of compounds, nearly all binary, that were calculated. The face also has to hold over one atom a nm² of each of its foreign elements, even if only in whole ligands, so a solid may be favoured within a window too. Of several, the one that gains most for each of its atoms is named, though another may be more stable. All four functionals put every checked deposition from a halide, a carbonyl or RuO4 too far uphill, by about half of its enthalpy's mean size, so a lack of growth, or etching, may be false even where they agree.", "doubt": "The precursor's carbon has no sink in the model's main runs, so any that stays shuts the face, and limits the growth by assumption. A lack of deposition by the precursor alone, or a window's upper end, is therefore no sign that it's stable. In the other limit, if its carbon can also become graphite with no barrier, which may be too easy, the precursor alone first goes on depositing at 150 °C in rev-vdW-DF2. Only bare C atoms and chains become graphite, so any other fragments can jam the face, and delay that by over 100 K.", "rev-vdW-DF2": {"outcomes": {"50 to 250 °C": "no growth of Rh, with solid C favoured", "275 to 650 °C": "self-limited growth, with solid C favoured"}, "°C": [100, 150, 200, 250, 300, 350, 400], "Rh in a cycle": [0, 0, 0.0064, 0.091, 0.86, 2.0, 2.3], "Rh from the precursor alone, with no sink for its carbon": [0, 0, 0, 0, 0, 0, 0], "Rh from the precursor alone, if its residues can form solids, and its carbon graphite, with no barrier": [0.028, 0.38, 3.2, 44, 410, 2700, 13000], "C left in broken ligands by its first dose": [14, 13, 10, 9.7, 10, 10, 10], "at_250_°C_where_the_cycles_give_no_growth": {"left_on_each_nm2": {"CH*": 3.6, "CHC*": 2.4, "C2*": 0.46, "C*": 0.34}, "most_limiting_step": "C2H2* → C2H2(g), in the dose and purge of HCHO. Its barrier on the bare face is 2.86 eV. Made ten times faster both ways, it raises the growth a few cycles later from 0.091 to 0.51, the most of 23 tried that pile up no residue. Over the last 20 of 200 more cycles the mean growth is 0.51 with that haste, and 0.091 without."}}, "r²SCAN+rVV10": {"outcomes": {"50 to 225 °C": "no growth of Rh, with solid C favoured", "250 to 650 °C": "self-limited growth, with solid C favoured"}, "°C": [100, 150, 200, 250, 300, 350, 400], "Rh in a cycle": [0, 0, 0.014, 0.15, 1.2, 2.9, 2.8], "Rh from the precursor alone, with no sink for its carbon": [0, 0, 0, 0, 0, 0.0064, 0.0066], "Rh from the precursor alone, if its residues can form solids, and its carbon graphite, with no barrier": [0.016, 0.027, 1.5, 25, 250, 1800, 8900], "C left in broken ligands by its first dose": [16, 15, 12, 12, 11, 11, 12], "at_225_°C_where_the_cycles_give_no_growth": {"left_on_each_nm2": {"CH3C*": 3.5, "CH*": 2.9, "CHC*": 0.92, "CCO*": 0.31}, "most_limiting_step": "C2H2* → C2H2(g), in the dose and purge of HCHO. Its barrier on the bare face is 3.15 eV. Made ten times faster both ways, it raises the growth a few cycles later from 0.046 to 0.23, the most of 22 tried that pile up no residue. Over the last 20 of 200 more cycles the mean growth is 0.23 with that haste, and 0.046 without."}}, "optB88-vdW": {"outcomes": {"50 to 250 °C": "no growth of Rh, with solid C favoured", "275 to 650 °C": "self-limited growth, with solid C favoured"}, "°C": [100, 150, 200, 250, 300, 350, 400], "Rh in a cycle": [0, 0, 0.012, 0.15, 1.2, 2.5, 2.9], "Rh from the precursor alone, with no sink for its carbon": [0, 0, 0, 0.0062, 0.011, 0.013, 0.017], "Rh from the precursor alone, if its residues can form solids, and its carbon graphite, with no barrier": [0.0087, 0.78, 13, 170, 1400, 8500, 39000], "C left in broken ligands by its first dose": [15, 13, 12, 11, 11, 11, 11], "at_250_°C_where_the_cycles_give_no_growth": {"left_on_each_nm2": {"CH*": 3.1, "CHC*": 2.4, "C2*": 0.64, "C*": 0.3}, "most_limiting_step": "C2H2* → C2H2(g), in the dose and purge of HCHO. Its barrier on the bare face is 2.71 eV. Made ten times faster both ways, it raises the growth a few cycles later from 0.15 to 0.92, the most of 24 tried that pile up no residue. Over the last 20 of 200 more cycles the mean growth is 0.92 with that haste, and 0.15 without."}}, "RPBE": {"outcomes": {"50 to 650 °C": "no growth of Rh"}, "°C": [100, 150, 200, 250, 300, 350, 400], "Rh in a cycle": [0, 0, 0, 0, 0, 0, 0], "Rh from the precursor alone, with no sink for its carbon": [0, 0, 0, 0, 0, 0, 0], "Rh from the precursor alone, if its residues can form solids, and its carbon graphite, with no barrier": [0, 0, 0, 0, 0, 0, 0], "C left in broken ligands by its first dose": [0, 0, 0, 0, 0, 0, 0], "at_400_°C_where_the_cycles_give_no_growth": {"left_on_each_nm2": {"C*": 0.16}, "most_limiting_step": "Rh(C2H4)2(acac)* → Rh(C2H4)2* + acac*, in the dose and purge of Rh(C2H4)2(acac). Its barrier on the bare face is 0.38 eV. Made ten times faster both ways, it raises the growth a few cycles later from 3.7e-08 to 3.3e-07, the most of 45 tried that pile up no residue. Over the last 20 of 200 more cycles the mean growth is 2.7e-07 with that haste, and 3.1e-08 without."}}, "rev-vdW-DF2, if every adsorbate crowds every other": {"50 to 275 °C": "no growth of Rh, with solid C favoured", "300 to 650 °C": "self-limited growth, with solid C favoured"}}, "one_simulated_cycle": {"about": "Cycle 3 of rev-vdW-DF2's simulation at 350 °C, on each nm². Only the largest amounts are given.", "doses": [{"dose": "Rh(C2H4)2(acac)", "gases_given_off_less_taken_up": {"H2(g)": 9.4, "CO(g)": 4.0, "C2H4(g)": 2.5, "Rh(C2H4)2(acac)(g)": -2.0, "C2H2(g)": 0.038, "CH2CO(g)": 0.0085}, "left_after_its_purge": {"C2*": 3.8, "C*": 1.5, "CHC*": 0.46, "CH*": 0.3}}, {"dose": "HCHO", "gases_given_off_less_taken_up": {"HCHO(g)": -720000, "CO(g)": 720000, "H2(g)": 720000, "C2H4(g)": 1.9, "C2H2(g)": 1.8, "CH4(g)": 0.83, "CH2CO(g)": 0.51}, "left_after_its_purge": {"C*": 1.6}}]}, "simulated_window_up_to_400_°C": {"rev-vdW-DF2": "none", "r²SCAN+rVV10": "none", "optB88-vdW": "none", "RPBE": "none", "agreement": "No functional has one.", "rev-vdW-DF2, if every adsorbate crowds every other": "none", "self-limited growth, without the window's other conditions": {"rev-vdW-DF2": "275 to 400 °C", "r²SCAN+rVV10": "250 to 400 °C", "optB88-vdW": "275 to 400 °C", "RPBE": "none"}}}